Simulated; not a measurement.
{"formula": "Ag2InGaSe4", "space_group": "I-4", "property": "self-trapping of a carrier as a small polaron", "of": {"carrier": "hole"}, "method": {"name": "r²SCAN+rVV10 supercell at one k-point, searched from several distortions in PBEsol, with the carrier's self-interaction avoided by taking its energy from an orbital of the distorted, neutral cell and its forces from a run with a twentieth of it", "program": "VASP 6.6.1, with our DFT code for the permittivities", "known_error": "In 34 cases in oxides and halides, of which only three were free holes, it agreed with measurement on whether a carrier traps itself."}, "notes": ["A starting distortion around a single atom was calculated for Se and Ag, and for no other element.", "Only a few of the crystal's bonds and sites were distorted, so a trap elsewhere isn't ruled out.", "The remaining notes are on the crystal's structure and ground state.", "r²SCAN+rVV10 puts Cu's and Ag's filled d levels too high, so such a compound's gap is typically 0.6 to 1.1 eV too narrow, and can close."], "values": {"trapping_energy_eV": 0.0}, "structure": {"cell": {"a": 6.048, "c": 11.377}, "sites": [["Ag", "2a", 0, 0, 0], ["Ag", "2c", 0, 0.5, 0.25], ["In", "2b", 0, 0, 0.5], ["Ga", "2d", 0, 0.5, 0.75], ["Se", "8g", 0.2316, 0.2643, 0.6312]], "relaxed_in": "r²SCAN+rVV10", "starting_structure": "a calculated one from the Materials Project"}, "ground_state": {"method": "r²SCAN+rVV10", "program": "our DFT code", "energy_above_hull_meV_per_atom": 1, "magnetic_order": "none"}, "notes_on_the_results": {"notes": ["The supercell has 48 atoms, and its images lie 11.1 Å apart. In that cell, at one mean-value k-point, away from Γ, VASP relaxed five starting distortions with PBEsol, in which none bound the hole, and then the likeliest of them with r²SCAN+rVV10. In r²SCAN+rVV10, at that k-point, the undistorted cell's highest filled orbital is 55% on Se and 40% on Ag, counting only what lies within spheres about the atoms.", "No self-trapped hole was found. From the likeliest starting structure it spread too far to count as localised in both functionals, even when the forces that it exerts on the atoms were artificially increased. So the trapping energy is given as 0. A large polaron, wider than the cell, isn't ruled out."]}, "run_times": {"this_property": ["Our DFT code, r²SCAN single point, 2 runs (8 atoms): 7 s (4×4×4 k-mesh) and 19 s (200 k-points) on 4 vCPUs (AMD EPYC).", "Our DFT code, r²SCAN single point with band energies, 2 runs (8 atoms, 5×5×5 k-mesh): 12 s (bands at 3 k-points) and 23 s (bands at 97 k-points) on 4 vCPUs (AMD EPYC).", "Our DFT code, r²SCAN DFPT Γ-point phonons, permittivity and Born charges with their ground state (8 atoms, 200 k-points, further k-points of its own for the field's response): 5.1 min on 4 vCPUs (Intel Xeon 6975P-C).", "pydefect, finite-size charge corrections, 2 runs: 2 to 3 s each on 4 vCPUs (Intel Xeon)."]}}